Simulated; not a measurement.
{"formula": "CsNaTe", "space_group": "P4/nmm", "property": "point defect", "of": {"defect": "Tm on Na's site"}, "method": {"name": "HSE06 supercell at one k-point, with the atoms held where r²SCAN+rVV10 left them after a search in PBEsol, and corrected for its size, with the 4f electrons of Tm held in the core, as many as Tm³⁺ has", "program": "VASP 6.6.1, with our DFT code for the band gap and the permittivities, and pydefect 0.10.1 for the correction", "known_error": "This sort of defect wasn't checked systematically, but donors' levels deeper than 0.1 eV were 0.3 eV from measured ones on average, and anion vacancies' 0.5 eV; any level at which the 4f shell of Tm gains or loses an electron is missing, and so is any charge that needs one."}, "notes": ["Charges from +2 to −2 were calculated, in a supercell of 48 atoms whose images lie 13.6 Å apart. There, at one mean-value k-point, away from Γ, VASP relaxed 19 defect structures with PBEsol, and then, with r²SCAN+rVV10, the best at each charge that the defect held. A relaxation stops, often at its first step in the second functional, once it is predicted to gain under 4 meV more in the first or 8 meV in the second, and that gain is counted. One that runs out of steps may have up to 50 meV left. The size correction (after Kumagai and Oba) uses a static permittivity of 7.3 to 7.6 by axis.", "The 4f electrons of Tm are held in the core, so any band edge, level or trapping that they would bring is left out.", "Only the nearest neighbours are listed, so longer bonds may be left out.", "The remaining notes are on the crystal's structure and ground state.", "The gap in r²SCAN+rVV10 is typically 20 to 30% too narrow, by our tests.", "With spin–orbit coupling a gap in r²SCAN+rVV10 is usually too narrow, so it needn't be nearer the real one than the gap without."], "caution": "Some of these results are doubtful; see the notes after them.", "values": {"host_band_gap_eV": 2.9, "stable_charges": null, "transition_levels": [{"charges": "+2/+1", "above_valence_band_eV": null, "below_conduction_band_eV": null}, {"charges": "+1/0", "above_valence_band_eV": null, "below_conduction_band_eV": null}]}, "structure": {"origin_choice": 2, "cell": {"a": 5.278, "c": 8.508}, "sites": [["Cs", "2c", 0.25, 0.25, 0.3449], ["Na", "2a", 0.75, 0.25, 0], ["Te", "2c", 0.25, 0.25, 0.7998]], "relaxed_in": "r²SCAN+rVV10", "starting_structure": "a calculated one from the Materials Project"}, "ground_state": {"method": "r²SCAN+rVV10", "program": "our DFT code", "energy_above_hull_meV_per_atom": 0, "magnetic_order": "none"}, "notes_on_the_results": {"notes": ["VASP then ran HSE06 on three of the defect's structures and on the perfect cell, with the atoms held. Those are the states that were stable in r²SCAN or might become so, and the hybrid hasn't tested any other charge. The valence-band top is the perfect cell's highest level, moved by r²SCAN's step from its k-point to the true top, and the gap of 2.9 eV is HSE06's by our DFT code. These values leave out spin–orbit coupling, which narrows the ground state's gap by 0.25 eV.", "As the Fermi level rises through the gap, the defect's charge seems to go from +2 to +1, then 0. (+2/+1) isn't settled: at a charge of +1, the study in r²SCAN, with self-interaction taken out, traps its electron, and the hybrid binds it less than that study does, and by under 0.6 eV if at all, on a structure from that study. (+1/0) isn't settled: at a charge of +1, the study in r²SCAN, with self-interaction taken out, traps its electron, and the hybrid binds it less than that study does, and by under 0.6 eV if at all, on a structure from that study. It isn't known whether the defect can turn negative.", "Counting from the valence-band top, the study from r²SCAN+rVV10's energies, in the same gap, has (+2/+1) at 1.92 eV; (+1/0) not settled. That study's energy at a charge of +1 isn't plain r²SCAN's, whose self-interaction tends to spread a carrier. The trapped electron's energy is taken from its orbital, as calculated in the same structure without that carrier.", "At a charge of +2, it has 4 Te at 2.93 Å and 4 Na at 3.83 Å, where Na had 4 Te at 3.14 Å and 4 Na at 3.73 Å.", "With self-interaction taken out, the study in r²SCAN traps an electron 0.97 eV from the conduction-band bottom, at a charge of +1. Methods can differ by half an eV or more on such a carrier, even on one structure.", "These further numbers aren't settled. A state at a charge of +1 isn't counted, since a carrier is bound less than in r²SCAN with its self-interaction taken out. If it is counted, then by HSE06's own states, at +2 and +1, (+2/+1) lies 0.51 eV below the conduction-band bottom.", "HSE06 often makes so wide a gap too narrow, by a few tenths of an eV or, in the widest, by over 2 eV, so levels may lie further from one edge or both than is given, and one just inside the true gap may be missed.", "The remaining notes are on the crystal's structure and ground state.", "Learned potentials relaxed some other structures of this formula and put them higher, and DFT didn't calculate them, so one may still be lower."]}, "run_times": {"this_property": ["Our DFT code, r²SCAN single point, 2 runs (6 atoms): 7 s (36 k-points) and 8 s (150 k-points) on 4 vCPUs (AMD EPYC).", "Our DFT code, r²SCAN single point with band energies, 2 runs (6 atoms, 36 k-points): 8 s (bands at 12 k-points) and 12 s (bands at 46 k-points) on 4 vCPUs (AMD EPYC).", "Our DFT code, HSE06 single point with band energies (6 atoms, 75 k-points, bands at 2 k-points): 43 s on 16 vCPUs (Intel Xeon).", "Our DFT code, r²SCAN single point with band energies (6 atoms, 72 k-points, bands at 4 k-points): 13 s on 4 vCPUs (Intel Xeon).", "Our DFT code, r²SCAN DFPT Γ-point phonons, permittivity and Born charges with their ground state (6 atoms, 64 k-points, further k-points of its own for the field's response): 15 s on 16 vCPUs (AMD EPYC).", "pydefect, finite-size charge corrections, 24 runs: 2 to 4 s each on 4 vCPUs, summing to 57 s.", "Its runs, timed or not, include those on the perfect crystal, and the semilocal search for the defect's structures."]}}